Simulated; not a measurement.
{"subject": "A step of wet etching: the Si–N bond of Si(SiH₃)₂(NH₂)–NHSiH₃, attacked in water by HF, with 3 further water molecules", "context": "The cluster is a free molecule that stands for one site of silicon-rich nitride, with no lattice to hold it. The etchant is met in dilute HF. Clusters and etchants are crossed systematically, so this needn't be a workable etch, and one step's rate isn't a film's etch rate.", "cluster_smiles": "N[Si:1]([SiH3])([SiH3])[NH:2][SiH3]", "etchant_smiles": "[FH:3]", "numbered_atoms": "1 is the centre, 2 leaves it, and 3 or an atom like it attacks. Protons on N, O, S and halogens are free to move, so the names are of the starting forms.", "total_charge": 0, "method": {"search": "A learned potential (OrbMol-v2), with a correction for the solvent that we fitted to DFT, searched at random for the complexes, intermediates and saddles, with protons passing directly or by way of the other molecules. It kept only paths on which the named etchant breaks the named bond, though a water may bind the centre too, and which leave the cluster's other bonds whole. So an attack by another of the molecules, on another bond or on a capping group may be faster. Most of that search ran on a quicker network that we taught to copy the potential, which then refined the lowest. All structures are closed shells, so no path by way of radicals, or of the solid's own electrons and holes, was searched.", "structures_and_vibrations": "B3LYP-D4 in PySCF, in a C-PCM continuum of water with SMD's radii (but at least 2 Å for metals), then converged the lowest candidates, followed each saddle downhill to both its ends by relaxations in short steps, and gave the vibrations, by differences of its forces. Its basis is def2-SVP on H to F, and def2-TZVP on heavier atoms without the main groups' f functions, with diffuse functions on N, chalcogens and halogens. Every structure, vibration and energy here is from DFT or beyond. ", "energies": "Final energies are single points by PySCF, in the def2-TZVPD basis with density fitting, in SMD's continuum of water at 25 °C, with SMD18's radii for Br and I and at least 2 Å for each metal. Elements past Kr have def2's scalar-relativistic core potentials, and there is no other relativity, no spin–orbit coupling and no counterpoise correction. The second continuum is C-PCM, with 1.2 times the van der Waals radii (1.32 Å for H, and at least 2.4 Å for metals) and no surface tensions. The values in a vacuum are on the same structures. There most ions with two or more negative charges don't bind their last electrons, which only the basis holds in. CCSD(T) is a composite estimate of its basis limit in a vacuum, with ωB97M-V's solvation energy added: Hartree–Fock in quadruple zeta, MP2's correlation extrapolated from triple and quadruple zeta (both by PySCF), and Psi4's DLPNO-CCSD(T) less its local MP2 in triple zeta, with its normal cut-offs, but for a tight one on pairs and looser ones on triples. The bases are jun-cc-pV(n+d)Z for H, B to F and Al to Cl, cc-pwCVnZ for the d block, and aug-cc-pwCVnZ less its highest diffuse shell for the heavier p block, with core potentials from Cu on. The d block's outer cores and the heavier p block's d shells are correlated, and other cores are frozen. On 14 small reactions of ours, the local approximation was 0.014 eV (0.6% of their mean size) from canonical CCSD(T) on average, and at most 0.04 eV (3%), and bound every complex a little too weakly.", "charges_and_bond_orders": "Charges, Wiberg's bond orders (both in intrinsic atomic orbitals) and frontier levels are ωB97M-V's in SMD. Atoms are numbered by their lines in that point's own structure, and angles are in degrees.", "free_energies": "A free energy adds to each method's energy the zero-point and thermal terms of a rigid rotor and harmonic oscillator, with Grimme's free-rotor entropy for soft modes, at 1 mol/L. Each state is the lowest arrangement that was found for it, with no symmetry number or entropy of conformers, so values are for one bond. Changes of conformer and of hydrogen bonds, the moves of protons away from an intermediate's centre or within the reactants' and products' complexes, and a metal's uptake of water are all taken to be fast.", "barriers_and_rates": "The barrier is the largest rise in free energy along the path, from the separate reactants, their complex, or any intermediate that is reached before that rise's top. B3LYP-D4, with estimated thermal terms, judges which minima off the path are so reached. But where such a minimum seemed deep enough to raise the barrier, and its way in lay within about 30 kJ/mol of that top, ωB97M-V at 25 °C settles it for all methods. Every method's barrier is along the path that is lowest by ωB97M-V, which needn't be its own lowest. Rates are Eyring's, with no tunnelling or recrossing. The continuum is that of pure water at 25 °C at every temperature, which is a rough stand-in for a hot or concentrated bath, and its own entropy is counted in the energy. Bringing molecules together costs a gas's entropy here, so a barrier from the separate reactants probably grows too fast with temperature, by roughly 15 kJ/mol in 100 K, and these rates give no reliable activation energy."}, "known_errors": "These calculations missed their check against measurements, in every method. On 31 measured rates of molecules in water, ωB97M-V's barriers are 13 kJ/mol (17%) off on average, which is over a hundredfold in rate. It orders 49 of 53 clearly different pairs of molecules' rates rightly, but its differences are about as far off as the measured ones are large. Against 19 etch rates of Si, Ge and their compounds, each taken as one site's barrier, it's 27 kJ/mol (30%) off, and orders only 16 of 21 clear pairs rightly, so it doesn't predict selectivities. Its 22 activation energies are 30 kJ/mol (51%) too low on average. No molecule tested an oxidation, fluoride's attack on Si, or any bond of Si or Ge but Si–O, and nothing tested HfO₂, ZrO₂, a low-k film or any III–V compound but AlN. For Si–N bonds, ωB97M-V's barriers are 38 kJ/mol (40%) too low on average against six etch rates of silicon nitride, and they wrongly make it faster than silica in dilute HF. In our own tests, three new searches in place of the one, with an earlier and less thorough way of following them up, moved 102 barriers by 4 kJ/mol (6%) on average, 13 of them by over 10, and by at most 26. Converging and vibrating the structures again in a triple-zeta basis on every atom moved 21 smaller cases' barriers by 1.2 kJ/mol (1.4%) on average, and by at most 4. The forces leave out the grid's response. Adding it, on a finer grid, moved 34 structures' free energies by 0.3 kJ/mol on average (0.4% of a typical barrier), and by at most 3.", "separate_reactants": {"about": "The zero of every level is the cluster alone at 1 mol/L, and the etchant together with its waters at 1 mol/L, each in the continuum.", "cluster": {"centre": "Si2", "centre's_charge": 0.91, "centre's_neighbours": [{"atoms": "Si2–N5", "group": "NH(Si), which leaves", "length_ang": 1.744, "bond_order": 0.79, "charge": -1.18, "hydrogen_bonds_accepted": 0}, {"atoms": "Si2–N1", "group": "NH₂", "length_ang": 1.729, "bond_order": 0.86, "charge": -1.03, "hydrogen_bonds_accepted": 0, "angle_from_the_leaving_atom": 118}, {"atoms": "Si2–Si3", "group": "SiH₃", "length_ang": 2.348, "bond_order": 0.95, "charge": 0.35, "angle_from_the_leaving_atom": 107}, {"atoms": "Si2–Si4", "group": "SiH₃", "length_ang": 2.35, "bond_order": 0.95, "charge": 0.34, "angle_from_the_leaving_atom": 109}], "highest_filled_eV": -9.337, "lowest_empty_eV": 0.945}, "etchant_with_its_waters": {"molecules": "HF + 3 H₂O", "highest_filled_eV": -11.694}}, "mechanism": "associative: the centre takes a new group, and the bond breaks afterwards", "lowest_path_found": [{"point": "the reactants' complex", "molecules": "Si₄H₁₃N₂⁺ + F⁻ + 3 H₂O", "free_energy_at_25_C_kJ_per_mol": {"ωB97M-V": 8.0, "PBE0-D3(BJ)": 2.8, "r²SCAN-D4": 2.8, "LC-ωPBE-D3(BJ)": 2.9, "ωB97M-V in C-PCM": 14.7}, "energy_without_thermal_terms_by_ωB97M-V_kJ_per_mol": -54.7, "centre": "Si2", "centre's_charge": 0.86, "centre's_neighbours": [{"atoms": "Si2–N5", "group": "NH(Si), which leaves", "length_ang": 1.711, "bond_order": 0.9, "charge": -1.16, "hydrogen_bonds_accepted": 0}, {"atoms": "Si2–N1", "group": "NH₃", "length_ang": 1.848, "bond_order": 0.62, "charge": -0.8, "hydrogen_bonds_accepted": 0, "angle_from_the_leaving_atom": 107}, {"atoms": "Si2–Si3", "group": "SiH₃", "length_ang": 2.349, "bond_order": 0.96, "charge": 0.39, "angle_from_the_leaving_atom": 112}, {"atoms": "Si2–Si4", "group": "SiH₃", "length_ang": 2.351, "bond_order": 0.97, "charge": 0.38, "angle_from_the_leaving_atom": 113}]}, {"point": "saddle 1", "what": "Between the two ends of its descents, Si2–F7 forms.", "unstable_mode_per_cm": "99i", "that_mode_mostly_changes": ["Si2–F7"], "free_energy_at_25_C_kJ_per_mol": {"ωB97M-V": 14.5, "PBE0-D3(BJ)": 21.8, "r²SCAN-D4": 13.4, "LC-ωPBE-D3(BJ)": 18.8, "ωB97M-V in C-PCM": 23.1}, "energy_without_thermal_terms_by_ωB97M-V_kJ_per_mol": -54.0, "centre": "Si2", "centre's_charge": 0.96, "centre's_neighbours": [{"atoms": "Si2–N5", "group": "NH(Si), which leaves", "length_ang": 1.72, "bond_order": 0.87, "charge": -1.14, "hydrogen_bonds_accepted": 0}, {"atoms": "Si2–N1", "group": "NH₃", "length_ang": 1.873, "bond_order": 0.59, "charge": -0.76, "hydrogen_bonds_accepted": 0, "angle_from_the_leaving_atom": 114}, {"atoms": "Si2–Si3", "group": "SiH₃", "length_ang": 2.383, "bond_order": 0.91, "charge": 0.28, "angle_from_the_leaving_atom": 102}, {"atoms": "Si2–Si4", "group": "SiH₃", "length_ang": 2.343, "bond_order": 0.94, "charge": 0.37, "angle_from_the_leaving_atom": 120}, {"atoms": "Si2–F7", "group": "F", "length_ang": 2.217, "bond_order": 0.16, "charge": -0.66, "hydrogen_bonds_accepted": 2, "angle_from_the_leaving_atom": 81}]}, {"point": "intermediate 1", "what": "an adduct", "molecules": "Si₄H₁₃N₂F + 3 H₂O", "free_energy_at_25_C_kJ_per_mol": {"ωB97M-V": -33.0, "PBE0-D3(BJ)": -25.9, "r²SCAN-D4": -31.9, "LC-ωPBE-D3(BJ)": -29.5, "ωB97M-V in C-PCM": -27.3}, "energy_without_thermal_terms_by_ωB97M-V_kJ_per_mol": -100.7, "centre": "Si2", "centre's_charge": 1.0, "centre's_neighbours": [{"atoms": "Si2–N5", "group": "NH(Si), which leaves", "length_ang": 1.758, "bond_order": 0.77, "charge": -1.15, "hydrogen_bonds_accepted": 1}, {"atoms": "Si2–N1", "group": "NH₃", "length_ang": 2.065, "bond_order": 0.41, "charge": -0.77, "hydrogen_bonds_accepted": 0, "angle_from_the_leaving_atom": 89}, {"atoms": "Si2–Si3", "group": "SiH₃", "length_ang": 2.359, "bond_order": 0.92, "charge": 0.33, "angle_from_the_leaving_atom": 121}, {"atoms": "Si2–Si4", "group": "SiH₃", "length_ang": 2.358, "bond_order": 0.92, "charge": 0.33, "angle_from_the_leaving_atom": 120}, {"atoms": "Si2–F7", "group": "F", "length_ang": 1.766, "bond_order": 0.42, "charge": -0.65, "hydrogen_bonds_accepted": 0, "angle_from_the_leaving_atom": 90}]}, {"point": "saddle 2", "what": "Between the two ends of its descents, H11 moves from N1 to O9 and H19 moves from O9 to N5.", "unstable_mode_per_cm": "653i", "that_mode_mostly_changes": ["O9–H19", "N5–H19"], "free_energy_at_25_C_kJ_per_mol": {"ωB97M-V": 39.0, "PBE0-D3(BJ)": 35.9, "r²SCAN-D4": 28.6, "LC-ωPBE-D3(BJ)": 35.3, "ωB97M-V in C-PCM": 41.7}, "energy_without_thermal_terms_by_ωB97M-V_kJ_per_mol": -20.9, "centre": "Si2", "centre's_charge": 0.98, "centre's_neighbours": [{"atoms": "Si2–N5", "group": "NH₂(Si), which leaves", "length_ang": 1.985, "bond_order": 0.48, "charge": -1.03, "hydrogen_bonds_accepted": 0}, {"atoms": "Si2–N1", "group": "NH₃", "length_ang": 1.873, "bond_order": 0.61, "charge": -0.76, "hydrogen_bonds_accepted": 0, "angle_from_the_leaving_atom": 85}, {"atoms": "Si2–Si3", "group": "SiH₃", "length_ang": 2.352, "bond_order": 0.94, "charge": 0.35, "angle_from_the_leaving_atom": 94}, {"atoms": "Si2–Si4", "group": "SiH₃", "length_ang": 2.351, "bond_order": 0.94, "charge": 0.36, "angle_from_the_leaving_atom": 94}, {"atoms": "Si2–F7", "group": "F", "length_ang": 1.764, "bond_order": 0.43, "charge": -0.66, "hydrogen_bonds_accepted": 0, "angle_from_the_leaving_atom": 173}], "other_changing_bonds": [{"atoms": "N5–H19", "length_ang": 1.197, "bond_order": 0.53}, {"atoms": "O9–H19", "length_ang": 1.335, "bond_order": 0.33}]}, {"point": "intermediate 2", "what": "an adduct", "molecules": "Si₄H₁₃N₂F + 3 H₂O", "free_energy_at_25_C_kJ_per_mol": {"ωB97M-V": -3.1, "PBE0-D3(BJ)": 3.3, "r²SCAN-D4": -1.5, "LC-ωPBE-D3(BJ)": -1.3, "ωB97M-V in C-PCM": 4.8}, "energy_without_thermal_terms_by_ωB97M-V_kJ_per_mol": -74.4, "centre": "Si2", "centre's_charge": 0.99, "centre's_neighbours": [{"atoms": "Si2–N5", "group": "NH₂(Si), which leaves", "length_ang": 2.134, "bond_order": 0.37, "charge": -0.96, "hydrogen_bonds_accepted": 0}, {"atoms": "Si2–N1", "group": "NH₂", "length_ang": 1.759, "bond_order": 0.78, "charge": -0.97, "hydrogen_bonds_accepted": 1, "angle_from_the_leaving_atom": 87}, {"atoms": "Si2–Si3", "group": "SiH₃", "length_ang": 2.356, "bond_order": 0.92, "charge": 0.33, "angle_from_the_leaving_atom": 93}, {"atoms": "Si2–Si4", "group": "SiH₃", "length_ang": 2.362, "bond_order": 0.93, "charge": 0.33, "angle_from_the_leaving_atom": 90}, {"atoms": "Si2–F7", "group": "F", "length_ang": 1.766, "bond_order": 0.43, "charge": -0.63, "hydrogen_bonds_accepted": 1, "angle_from_the_leaving_atom": 176}]}, {"point": "held point 1", "what": "No lower saddle was found for this part, in which Si2–N5 breaks. In its place this is the structure relaxed with Si2–N5 held apart, from which DFT falls to the bonded side when it's let go.", "force_left_on_that_bond_eV_per_ang": 0.03, "free_energy_at_25_C_kJ_per_mol": {"ωB97M-V": -5.0, "PBE0-D3(BJ)": 0.7, "r²SCAN-D4": -2.5, "LC-ωPBE-D3(BJ)": -0.5, "ωB97M-V in C-PCM": 1.4}, "energy_without_thermal_terms_by_ωB97M-V_kJ_per_mol": -54.2, "note": "By ωB97M-V, with the thermal terms, it lies under a neighbouring minimum, and so is no barrier from that side.", "centre": "Si2", "centre's_charge": 1.05, "centre's_neighbours": [{"atoms": "Si2–N5", "group": "NH₂(Si), which leaves", "length_ang": 3.419, "bond_order": 0, "charge": -1.03, "hydrogen_bonds_accepted": 0}, {"atoms": "Si2–N1", "group": "NH₂", "length_ang": 1.737, "bond_order": 0.81, "charge": -1.0, "hydrogen_bonds_accepted": 1, "angle_from_the_leaving_atom": 70}, {"atoms": "Si2–Si3", "group": "SiH₃", "length_ang": 2.361, "bond_order": 0.94, "charge": 0.35, "angle_from_the_leaving_atom": 77}, {"atoms": "Si2–Si4", "group": "SiH₃", "length_ang": 2.361, "bond_order": 0.93, "charge": 0.34, "angle_from_the_leaving_atom": 83}, {"atoms": "Si2–F7", "group": "F", "length_ang": 1.656, "bond_order": 0.58, "charge": -0.58, "hydrogen_bonds_accepted": 1, "angle_from_the_leaving_atom": 172}]}, {"point": "the products' complex", "molecules": "Si₃H₁₀NOF + SiH₅N + 2 H₂O", "free_energy_at_25_C_kJ_per_mol": {"ωB97M-V": -58.0, "PBE0-D3(BJ)": -51.0, "r²SCAN-D4": -61.1, "LC-ωPBE-D3(BJ)": -52.6, "ωB97M-V in C-PCM": -56.2}, "energy_without_thermal_terms_by_ωB97M-V_kJ_per_mol": -123.4, "centre": "Si2", "centre's_charge": 1.09, "centre's_neighbours": [{"atoms": "Si2–N5", "group": "NH₂(Si), which leaves", "length_ang": 3.888, "bond_order": 0, "charge": -1.0, "hydrogen_bonds_accepted": 1}, {"atoms": "Si2–N1", "group": "NH₃", "length_ang": 2.054, "bond_order": 0.41, "charge": -0.78, "hydrogen_bonds_accepted": 0}, {"atoms": "Si2–Si3", "group": "SiH₃", "length_ang": 2.359, "bond_order": 0.91, "charge": 0.3}, {"atoms": "Si2–Si4", "group": "SiH₃", "length_ang": 2.359, "bond_order": 0.92, "charge": 0.32}, {"atoms": "Si2–F7", "group": "F", "length_ang": 1.75, "bond_order": 0.45, "charge": -0.65, "hydrogen_bonds_accepted": 0}, {"atoms": "Si2–O8", "group": "OH", "length_ang": 1.681, "bond_order": 0.71, "charge": -0.89, "hydrogen_bonds_accepted": 1}]}], "another_path": {"mechanism": "associative: the centre takes a new group, and the bond breaks afterwards", "points": ["the reactants' complex", "saddle 1", "intermediate 1", {"point": "saddle 3", "what": "Between the two ends of its descents, H28 moves from O8 to N5.", "unstable_mode_per_cm": "678i", "that_mode_mostly_changes": ["O8–H28", "N5–H28"], "free_energy_at_25_C_kJ_per_mol": {"ωB97M-V": 38.4, "PBE0-D3(BJ)": 35.1, "r²SCAN-D4": 27.7, "LC-ωPBE-D3(BJ)": 34.1, "ωB97M-V in C-PCM": 44.2}, "energy_without_thermal_terms_by_ωB97M-V_kJ_per_mol": -25.4, "note": "By ωB97M-V, with the thermal terms, it lies under a neighbouring minimum, and so is no barrier from that side.", "centre": "Si2", "centre's_charge": 0.97, "centre's_neighbours": [{"atoms": "Si2–N5", "group": "NH₂(Si), which leaves", "length_ang": 1.971, "bond_order": 0.49, "charge": -1.03, "hydrogen_bonds_accepted": 0}, {"atoms": "Si2–N1", "group": "NH₃", "length_ang": 1.879, "bond_order": 0.61, "charge": -0.75, "hydrogen_bonds_accepted": 0, "angle_from_the_leaving_atom": 88}, {"atoms": "Si2–Si3", "group": "SiH₃", "length_ang": 2.351, "bond_order": 0.94, "charge": 0.36, "angle_from_the_leaving_atom": 96}, {"atoms": "Si2–Si4", "group": "SiH₃", "length_ang": 2.355, "bond_order": 0.94, "charge": 0.35, "angle_from_the_leaving_atom": 94}, {"atoms": "Si2–F7", "group": "F", "length_ang": 1.77, "bond_order": 0.42, "charge": -0.66, "hydrogen_bonds_accepted": 0, "angle_from_the_leaving_atom": 174}], "other_changing_bonds": [{"atoms": "N5–H28", "length_ang": 1.203, "bond_order": 0.53}, {"atoms": "O8–H28", "length_ang": 1.33, "bond_order": 0.33}]}, {"point": "intermediate 3", "what": "an adduct", "molecules": "Si₄H₁₄N₂F⁺ + OH⁻ + 2 H₂O", "free_energy_at_25_C_kJ_per_mol": {"ωB97M-V": 47.1, "PBE0-D3(BJ)": 45.8, "r²SCAN-D4": 37.0, "LC-ωPBE-D3(BJ)": 44.8, "ωB97M-V in C-PCM": 54.1}, "energy_without_thermal_terms_by_ωB97M-V_kJ_per_mol": -17.0, "centre": "Si2", "centre's_charge": 0.95, "centre's_neighbours": [{"atoms": "Si2–N5", "group": "NH₂(Si), which leaves", "length_ang": 1.853, "bond_order": 0.64, "charge": -0.95, "hydrogen_bonds_accepted": 0}, {"atoms": "Si2–N1", "group": "NH₃", "length_ang": 2.064, "bond_order": 0.42, "charge": -0.77, "hydrogen_bonds_accepted": 0, "angle_from_the_leaving_atom": 85}, {"atoms": "Si2–Si3", "group": "SiH₃", "length_ang": 2.349, "bond_order": 0.95, "charge": 0.38, "angle_from_the_leaving_atom": 116}, {"atoms": "Si2–Si4", "group": "SiH₃", "length_ang": 2.349, "bond_order": 0.95, "charge": 0.38, "angle_from_the_leaving_atom": 116}, {"atoms": "Si2–F7", "group": "F", "length_ang": 1.748, "bond_order": 0.44, "charge": -0.64, "hydrogen_bonds_accepted": 0, "angle_from_the_leaving_atom": 90}]}, {"point": "saddle 4", "what": "Between the two ends of its descents, H12 moves from N1 to O10.", "unstable_mode_per_cm": "341i", "that_mode_mostly_changes": ["O10–H12", "N1–H12"], "free_energy_at_25_C_kJ_per_mol": {"ωB97M-V": 37.4, "PBE0-D3(BJ)": 35.0, "r²SCAN-D4": 28.4, "LC-ωPBE-D3(BJ)": 34.3, "ωB97M-V in C-PCM": 42.2}, "energy_without_thermal_terms_by_ωB97M-V_kJ_per_mol": -22.6, "note": "By ωB97M-V, with the thermal terms, it lies under a neighbouring minimum, and so is no barrier from that side.", "centre": "Si2", "centre's_charge": 0.97, "centre's_neighbours": [{"atoms": "Si2–N5", "group": "NH₂(Si), which leaves", "length_ang": 2.18, "bond_order": 0.35, "charge": -0.97, "hydrogen_bonds_accepted": 0}, {"atoms": "Si2–N1", "group": "NH₃", "length_ang": 1.825, "bond_order": 0.68, "charge": -0.82, "hydrogen_bonds_accepted": 0, "angle_from_the_leaving_atom": 83}, {"atoms": "Si2–Si3", "group": "SiH₃", "length_ang": 2.351, "bond_order": 0.95, "charge": 0.36, "angle_from_the_leaving_atom": 90}, {"atoms": "Si2–Si4", "group": "SiH₃", "length_ang": 2.35, "bond_order": 0.95, "charge": 0.37, "angle_from_the_leaving_atom": 90}, {"atoms": "Si2–F7", "group": "F", "length_ang": 1.726, "bond_order": 0.47, "charge": -0.65, "hydrogen_bonds_accepted": 0, "angle_from_the_leaving_atom": 176}], "other_changing_bonds": [{"atoms": "N1–H12", "length_ang": 1.17, "bond_order": 0.56}, {"atoms": "O10–H12", "length_ang": 1.376, "bond_order": 0.3}]}, "intermediate 2", "held point 1", "the products' complex"]}, "net_reaction": {"about": "That bond's reaction with the neutral reagent, between separate molecules in the continuum with no explicit water, each at 1 mol/L but for water, which is pure. Against eight measured equilibria, ωB97M-V's net reactions are 28 kJ/mol (109%) too favourable for the four in which HF replaces a borate's OH, and 6 (47%) off on average for the rest. Against the NBS tables (Wagman et al., J. Phys. Chem. Ref. Data 11, Suppl. 2, 1982), ωB97M-V in SMD hydrates a lone HF 14 kJ/mol (43%) too weakly, and a water 4 kJ/mol (16%) too strongly, which by itself makes the side with HF too high.", "smiles": "F + N[Si]([SiH3])([SiH3])N[SiH3] >> N[SiH3] + N[Si](F)([SiH3])[SiH3]", "free_energy_at_25_C_kJ_per_mol": {"ωB97M-V": -75.0, "PBE0-D3(BJ)": -68.1, "r²SCAN-D4": -78.8, "LC-ωPBE-D3(BJ)": -68.0, "CCSD(T)": -71.4, "ωB97M-V in C-PCM": -76.7}, "energy_without_thermal_terms_by_ωB97M-V_kJ_per_mol": -66.9}, "other_saddles_or_held_points": {"about": "These are the structures' own B3LYP-D4 energies, with no thermal terms, above the reactants' complex. None is on the paths above.", "list": [{"between": ["the products' complex", "an adduct"], "is_a_saddle": true, "energy_kJ_per_mol": 1.4, "changing_bonds_ang": ["Si–N 2.48"]}, {"between": ["an adduct", "an adduct"], "is_a_saddle": true, "energy_kJ_per_mol": 19.4, "changing_bonds_ang": ["Si–F 2.29"]}, {"between": ["an adduct", "a side reaction's product"], "is_a_saddle": true, "energy_kJ_per_mol": 27.5, "changing_bonds_ang": ["N–Si 2.13", "F–H 1.33", "O–H 1.20", "O–H 1.21", "O–H 1.07"]}, {"between": ["the reactants' complex", "an adduct"], "is_a_saddle": true, "energy_kJ_per_mol": 32.0, "changing_bonds_ang": ["Si–O 2.49"]}, {"between": ["an adduct", "a side reaction's product"], "is_a_saddle": true, "energy_kJ_per_mol": 32.7, "changing_bonds_ang": ["N–Si 2.84", "N–H 1.39", "F–H 1.35", "O–H 1.15", "O–H 1.07"]}, {"between": ["the reactants' complex", "an adduct"], "is_a_saddle": true, "energy_kJ_per_mol": 38.9, "changing_bonds_ang": ["N–Si 2.04", "Si–O 1.92", "F–H 1.32", "O–H 1.19", "O–H 1.23", "O–H 1.08"]}, {"between": ["the reactants' complex", "a side reaction's product"], "is_a_saddle": true, "energy_kJ_per_mol": 43.4, "changing_bonds_ang": ["N–Si 2.11", "Si–O 1.91", "F–H 1.34", "O–H 1.19", "O–H 1.23", "O–H 1.07"]}, {"between": ["intermediate 2", "a side reaction's product"], "is_a_saddle": true, "energy_kJ_per_mol": 53.6, "changing_bonds_ang": ["Si–F 2.22", "Si–F 2.62"]}, {"between": ["the products' complex", "intermediate 3"], "is_a_saddle": true, "energy_kJ_per_mol": 54.7, "changing_bonds_ang": ["N–H 1.18", "Si–N 2.11", "O–H 1.36"]}, {"between": ["an adduct", "a side reaction's product"], "is_a_saddle": true, "energy_kJ_per_mol": 59.2, "changing_bonds_ang": ["N–Si 2.86", "F–H 0.94"]}, {"between": ["intermediate 1", "an adduct"], "is_a_saddle": true, "energy_kJ_per_mol": 67.7, "changing_bonds_ang": ["Si–O 2.52", "N–H 1.10", "O–H 1.56"]}, {"between": ["an adduct", "a side reaction's product"], "is_a_saddle": true, "energy_kJ_per_mol": 68.0, "changing_bonds_ang": ["Si–N 1.99", "Si–F 2.66", "Si–F 1.83"]}]}, "starts_in_the_search": 28680, "series": ["Si–NHSiH₃, with NH₂ or SiH₃ on the centre, in which what changes is the number of SiH₃ groups on the centre", "Si(SiH₃)₂(NH₂)–NHSiH₃ with each etchant"], "structures_ang": {"the separate cluster": ["N -0.532 1.493 1.473", "Si 0.172 0.334 0.401", "Si 2.410 0.087 1.067", "Si 0.047 1.306 -1.734", "N -0.522 -1.265 0.351", "Si -1.806 -1.886 -0.625", "H -1.453 1.881 1.271", "H -0.401 1.407 2.481", "H 3.145 -0.797 0.121", "H 2.504 -0.526 2.422", "H 3.114 1.398 1.110", "H 0.355 0.331 -2.816", "H -1.292 1.896 -2.008", "H 1.046 2.408 -1.817", "H -0.209 -1.891 1.097", "H -1.427 -3.164 -1.283", "H -2.103 -0.870 -1.664", "H -3.049 -2.144 0.152"], "the reactants' complex": ["N 0.914 0.451 1.231", "Si -0.862 0.444 0.721", "Si -1.529 2.696 0.749", "Si -1.990 -0.871 2.310", "N -0.915 -0.214 -0.858", "Si -1.270 -1.815 -1.413", "F 2.304 1.393 -0.790", "O 0.489 1.770 -2.615", "O 1.792 -2.220 0.811", "O 2.797 -1.075 -1.459", "H 1.277 -0.527 1.296", "H 1.510 0.919 0.477", "H -2.995 2.758 0.519", "H -0.837 3.463 -0.320", "H -1.218 3.307 2.068", "H -1.296 -2.163 2.543", "H -2.029 -0.108 3.585", "H -3.379 -1.123 1.851", "H -0.571 0.434 -1.585", "H -2.352 -1.799 -2.431", "H -0.084 -2.466 -2.027", "H -1.713 -2.609 -0.242", "H 1.098 0.919 2.127", "H 1.209 1.696 -1.928", "H 0.087 2.638 -2.465", "H 2.518 -2.602 1.326", "H 2.208 -1.901 -0.031", "H 2.208 -1.280 -2.201", "H 2.626 -0.114 -1.248"], "saddle 1": ["N 0.168 -0.127 1.542", "Si -0.841 -0.688 0.067", "Si -1.924 -2.569 1.049", "Si 0.419 -1.672 -1.647", "N -2.163 0.346 -0.309", "Si -2.225 1.727 -1.363", "F 0.279 1.025 -0.787", "O 2.953 -0.628 1.289", "O 2.922 1.125 -0.822", "O 0.496 2.824 1.178", "H -0.182 -0.479 2.440", "H 0.192 0.907 1.613", "H -0.926 -3.548 1.571", "H -2.846 -2.246 2.179", "H -2.732 -3.283 0.018", "H 0.067 -1.059 -2.954", "H 1.882 -1.540 -1.433", "H 0.117 -3.129 -1.746", "H -3.073 0.044 0.039", "H -1.651 2.971 -0.800", "H -1.643 1.479 -2.703", "H -3.681 1.984 -1.557", "H 3.056 -0.010 0.522", "H 0.452 2.340 0.321", "H 3.169 -1.503 0.933", "H 3.171 2.028 -0.574", "H 1.932 1.131 -0.867", "H 1.442 2.968 1.331", "H 1.174 -0.418 1.471"], "intermediate 1": ["N 0.775 1.205 1.031", "Si 1.154 -0.199 -0.435", "Si 1.652 -1.829 1.196", "Si 2.903 1.113 -1.319", "N -0.490 0.019 -1.017", "Si -1.020 -0.432 -2.611", "F 1.450 -1.404 -1.691", "O -1.740 0.372 2.435", "O -2.144 -1.673 0.675", "O -2.346 2.142 0.373", "H 0.527 2.122 0.645", "H 1.595 1.357 1.626", "H 0.761 -3.013 1.028", "H 3.052 -2.311 1.029", "H 1.513 -1.364 2.606", "H 4.180 0.345 -1.348", "H 2.590 1.487 -2.728", "H 3.167 2.378 -0.576", "H -1.028 0.797 -0.622", "H -0.130 0.046 -3.700", "H -1.183 -1.899 -2.756", "H -2.353 0.199 -2.800", "H 0.000 0.933 1.654", "H -1.546 -1.203 0.046", "H -2.186 0.315 3.294", "H -1.938 -0.473 1.962", "H -1.737 -2.542 0.810", "H -2.249 1.566 1.165", "H -3.230 1.946 0.030"], "saddle 2": ["N 0.796 -1.552 -0.314", "Si 0.634 0.049 -1.273", "Si -1.197 0.092 -2.748", "Si 2.335 1.651 -1.015", "N -0.418 0.690 0.284", "Si -1.226 2.261 0.174", "F 1.590 -0.701 -2.551", "O -0.874 -1.618 3.144", "O -1.813 -1.362 0.717", "O 1.613 -0.850 2.321", "H -0.155 -1.896 -0.072", "H 1.275 -1.411 0.603", "H -2.442 0.649 -2.154", "H -0.866 0.888 -3.959", "H -1.480 -1.303 -3.184", "H 2.662 2.288 -2.318", "H 1.983 2.725 -0.046", "H 3.567 0.975 -0.520", "H -1.183 -0.205 0.498", "H -2.691 2.070 0.251", "H -0.763 3.127 1.283", "H -0.880 2.889 -1.126", "H 1.294 -2.278 -0.836", "H 0.761 -1.169 2.719", "H -0.939 -2.545 3.418", "H -2.761 -1.270 0.545", "H -1.322 -1.572 2.236", "H 0.186 0.686 1.116", "H 2.315 -1.307 2.807"], "intermediate 2": ["N 0.412 -1.201 -1.189", "Si 0.756 0.368 -0.474", "Si 3.002 0.989 -0.127", "Si -0.975 1.841 0.168", "N 0.627 -0.607 1.420", "Si 0.976 0.363 2.884", "F 0.747 1.126 -2.069", "O -2.210 -1.373 1.327", "O -2.323 -1.394 -1.474", "O -1.597 0.497 -3.587", "H 0.683 -2.040 -0.678", "H 0.726 -1.292 -2.156", "H 3.587 0.445 1.132", "H 3.822 0.474 -1.260", "H 3.165 2.468 -0.094", "H -1.402 1.715 1.589", "H -0.526 3.247 -0.034", "H -2.178 1.632 -0.680", "H -0.343 -0.980 1.450", "H 1.298 1.742 2.454", "H -0.219 0.362 3.753", "H 2.137 -0.240 3.571", "H 1.241 -1.429 1.391", "H -2.399 -2.256 1.676", "H -2.381 -1.441 0.359", "H -1.321 -1.399 -1.398", "H -2.556 -2.258 -1.846", "H -0.763 0.771 -3.163", "H -1.985 -0.130 -2.945"], "held point 1": ["N 0.868 -0.727 1.102", "Si -0.391 -0.940 -0.076", "Si -1.137 1.137 -0.915", "Si -0.083 -2.707 -1.612", "N 2.397 0.332 -1.591", "Si 1.972 0.257 -3.266", "F -1.657 -1.483 0.843", "O -2.111 2.029 3.180", "O -2.987 -0.604 3.272", "O 0.533 1.592 2.668", "H 1.019 -1.523 1.727", "H 1.767 -0.476 0.682", "H -1.946 1.798 0.144", "H -2.000 0.920 -2.105", "H -0.017 2.036 -1.287", "H -1.128 -2.674 -2.669", "H -0.197 -3.994 -0.873", "H 1.252 -2.648 -2.254", "H 3.293 -0.075 -1.322", "H 2.683 -0.900 -3.858", "H 2.312 1.486 -4.036", "H 0.506 0.051 -3.410", "H 2.264 1.213 -1.093", "H 0.644 0.742 2.160", "H -2.466 2.437 2.376", "H -2.709 0.342 3.254", "H -2.571 -0.982 2.481", "H -1.148 1.896 2.990", "H 1.037 1.465 3.486"], "the products' complex": ["N 1.859 -1.437 0.243", "Si 1.102 0.295 -0.561", "Si 0.198 -0.898 -2.385", "Si 3.253 1.261 -0.662", "N -1.622 2.463 1.169", "Si -3.058 1.965 0.313", "F 0.433 1.776 -1.211", "O 0.223 0.412 0.866", "O -0.331 -3.493 0.407", "O -1.424 -1.490 1.906", "H 2.256 -1.276 1.174", "H 2.608 -1.837 -0.330", "H 0.440 -0.177 -3.666", "H -1.281 -1.009 -2.222", "H 0.728 -2.281 -2.549", "H 3.603 1.614 -2.067", "H 3.274 2.530 0.121", "H 4.354 0.400 -0.140", "H -1.726 2.571 2.180", "H -4.186 2.934 0.388", "H -2.698 1.773 -1.110", "H -3.507 0.682 0.906", "H -1.161 3.302 0.808", "H -0.389 1.201 0.933", "H -0.830 -0.789 1.534", "H -0.126 -4.241 0.987", "H -0.818 -2.851 0.980", "H -2.318 -1.223 1.642", "H 1.144 -2.178 0.347"], "saddle 3": ["N 0.444 -1.741 -0.445", "Si 0.434 -0.008 -1.171", "Si -0.955 0.286 -3.044", "Si 2.017 1.523 -0.335", "N -0.937 0.472 0.160", "Si -1.516 2.151 0.167", "F 1.705 -0.599 -2.253", "O -0.063 -0.313 2.398", "O -1.451 -2.488 1.722", "O 2.128 -1.646 1.874", "H -0.411 -2.039 0.059", "H 1.202 -1.815 0.272", "H -2.270 0.901 -2.712", "H -0.288 1.140 -4.063", "H -1.216 -1.042 -3.667", "H 2.477 2.419 -1.430", "H 1.509 2.376 0.773", "H 3.202 0.776 0.167", "H -1.748 -0.148 0.047", "H -2.976 2.164 -0.071", "H -1.200 2.772 1.473", "H -0.826 2.897 -0.914", "H 0.649 -2.440 -1.166", "H 2.889 -1.054 1.784", "H -0.241 0.292 3.131", "H -2.391 -2.263 1.668", "H -1.015 -1.684 2.126", "H -0.522 0.178 1.250", "H 1.370 -1.065 2.197"], "intermediate 3": ["N 0.704 0.476 1.468", "Si 1.290 -0.446 -0.282", "Si 1.783 -2.442 0.852", "Si 2.739 1.326 -0.812", "N -0.473 -0.228 -0.810", "Si -1.005 -0.788 -2.444", "F 1.655 -1.215 -1.809", "O -3.029 1.315 1.349", "O -1.990 -0.994 1.354", "O -1.183 2.328 -0.061", "H 0.331 1.421 1.313", "H 1.490 0.568 2.119", "H 0.824 -3.486 0.400", "H 3.155 -2.890 0.496", "H 1.690 -2.323 2.331", "H 2.212 2.014 -2.022", "H 2.875 2.327 0.279", "H 4.086 0.787 -1.136", "H -0.731 0.795 -0.693", "H -0.255 -0.045 -3.472", "H -0.829 -2.248 -2.532", "H -2.442 -0.439 -2.506", "H -0.033 -0.044 1.961", "H -1.094 -0.669 -0.070", "H -2.471 -0.064 1.402", "H -3.069 1.701 2.236", "H -2.686 -1.659 1.256", "H -1.974 1.981 0.532", "H -1.569 2.944 -0.700"], "saddle 4": ["N 0.234 0.993 -1.135", "Si -0.922 0.562 0.210", "Si -1.146 -1.755 0.536", "Si -1.825 2.270 1.549", "N 0.890 0.574 1.423", "Si 0.757 0.009 3.110", "F -2.295 0.603 -0.835", "O -0.647 -0.248 -3.694", "O 1.167 -2.100 -2.794", "O 2.133 -0.661 -0.832", "H 0.571 1.961 -1.095", "H 1.167 0.290 -1.070", "H -2.437 -2.040 1.215", "H -1.166 -2.420 -0.793", "H -0.052 -2.354 1.345", "H -1.950 3.504 0.726", "H -3.184 1.881 2.008", "H -0.997 2.589 2.742", "H 1.273 1.526 1.393", "H 1.611 -1.183 3.289", "H -0.662 -0.337 3.361", "H 1.176 1.106 4.009", "H -0.330 0.073 -4.551", "H 3.003 -0.307 -1.066", "H 0.001 -0.950 -3.428", "H 0.698 -2.843 -2.385", "H 1.580 -1.588 -2.020", "H 1.545 0.002 0.849", "H -0.190 0.844 -2.065"]}, "run_times": ["search by a learned potential (OrbMol-v2) plus a model of solvation, 3 runs (29 atoms): 894 to 969 s each on 32 vCPUs (AMD EPYC).", "convergence of saddles, with the descents to their ends, by B3LYP-D4 in C-PCM water, in PySCF, 38 runs (29 atoms): 48 to 3,134 s each on 8 vCPUs (AMD EPYC, Intel Xeon).", "relaxation of the lowest candidates by B3LYP-D4 in C-PCM water, in PySCF, 12 runs (18 to 29 atoms): 65 to 1,057 s each on 8 vCPUs (AMD EPYC, Intel Xeon).", "vibrations by B3LYP-D4 in C-PCM water, in PySCF, 10 runs (29 atoms): 476 to 732 s each on 32 vCPUs (AMD EPYC, Intel Xeon).", "def2-TZVPD single points in PySCF, in four functionals in SMD water, and in ωB97M-V also in C-PCM and a vacuum, 21 runs (2 to 29 atoms): 11 to 1,318 s each on 4 vCPUs (AMD EPYC, Intel Xeon).", "search by a learned potential (OrbMol-v2) plus a model of solvation, 3 runs (11 to 18 atoms): 28 to 238 s each on 16 vCPUs (AMD EPYC, Intel Xeon).", "vibrations by B3LYP-D4 in C-PCM water, in PySCF (18 atoms): 299 s on 16 vCPUs (AMD EPYC).", "relaxation of the lowest candidates by B3LYP-D4 in C-PCM water, in PySCF, 4 runs (2 to 13 atoms): 12 to 117 s each on 4 vCPUs (AMD EPYC).", "vibrations by B3LYP-D4 in C-PCM water, in PySCF, 4 runs (2 to 13 atoms): 7 to 211 s each on 4 vCPUs (AMD EPYC).", "search by a learned potential (OrbMol-v2) plus a model of solvation, 2 runs (2 to 7 atoms): 11 to 22 s each on 4 vCPUs (AMD EPYC)."]}